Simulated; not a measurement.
{"formula": "AgNiSnS4", "space_group": "Imma", "property": "Bader charges", "method": {"name": "r²SCAN, with Bader's analysis of the density", "program": "our DFT code", "known_error": "In our tests on over 100 crystals, our DFT code's and VASP's mean charges of an element differed by 0.01 e in the median, and by about 0.3 e at most, in perchlorates, where our DFT code's match a calculation with all the electrons."}, "notes": ["Sites are numbered by element in the order of the structure's list, and are given only where an element's atoms differ by 0.05 e or more.", "A Bader charge is not an oxidation state: in a salt it's usually smaller, and in an alloy it also counts how the atoms share the space.", "Our own script averages the atoms' charges, and gives any maximum of the density on a bond between two like atoms of a non-metal or metalloid to those atoms.", "Electrons between the atoms, as in an electride, count as an atom's unless the density has a maximum there.", "The values leave out spin–orbit coupling.", "The remaining notes are on the crystal's structure and ground state.", "Without a U, r²SCAN can turn an insulating sulfide or selenide with moments into a metal, as r²SCAN did GaV₄S₈ in our tests, though most such metals had no gap in HSE06 either.", "r²SCAN can give a metal moments that are too large, or that the real one lacks, and can choose the wrong order."], "values": {"mean_charges_e": {"Ag": 0.46, "Ni": 0.84, "Sn": 1.67, "S": -0.74}, "charges_of_unlike_sites_e": {"S1": -0.7, "S2": -0.78}, "mean_basin_volumes_Å3": {"Ag": 21.3, "Ni": 10.1, "Sn": 14.9, "S": 23.0}}, "structure": {"cell": {"a": 7.213, "b": 7.527, "c": 10.208}, "sites": [["Ag", "4e", 0, 0.25, 0.6467], ["Ni", "4c", 0.25, 0.25, 0.25], ["Sn", "4a", 0, 0, 0], ["S", "8h", 0, 0.04, 0.246], ["S", "8i", 0.2435, 0.25, 0.0207]], "relaxed_in": "r²SCAN", "starting_structure": "a calculated one from the Alexandria database"}, "ground_state": {"method": "r²SCAN", "program": "our DFT code", "energy_above_hull_meV_per_atom": 47, "magnetic_order": "ferromagnetic"}, "run_times": {"this_property": ["Our DFT code, r²SCAN single point with Bader charges (14 atoms, 384 k-points, spin-polarised): 48 s on 16 vCPUs (AMD EPYC)."]}}